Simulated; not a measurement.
{"formula": "ZrPd4In3", "space_group": "P4/mmm", "property": "optical response and colour of a metal", "method": {"name": "r²SCAN", "program": "dft", "known_error": "In our tests on 21 metals, its reflectance near 633 nm missed the measured one by 4 percentage points in the median, but by 19 to 28 in copper, TiN and AuAl₂, and in an earlier test by 38 in VN."}, "notes": ["The spectrum is that of independent particles, without local fields or spin–orbit coupling. The free electrons' damping isn't calculated, but taken as 0.1 eV. The transitions between bands are smeared by 0.1 eV, and their lifetimes, which would smooth peaks and dips, are left out.", "A reflectance is a flat surface's at normal incidence, and the colour is that of its mirror reflection in daylight. They and ε are means over polarisations. The film is free-standing and has that mean ε, and the sunlight is AM1.5G. The sphere is far smaller than the wavelength, and a value for a range is a mean over photon energy. The dip is the lowest clear local minimum from 390 to 750 nm, and its place is only rough.", "The lowest plasmon is taken as the first energy at which ε₁ rises through zero with an ε₂ under 2, or under 5 if that zero is sharp. The strongest peak of energy loss can lie far higher. Over 8 eV ε₁ often grazes zero, so the plasmon can be many eV wide, and another zero could have counted. Its energy hasn't been tested against measurement."], "structure": {"cell": {"a": 4.649, "c": 6.554}, "sites": [["Zr", "1a", 0, 0, 0], ["Pd", "4i", 0, 0.5, 0.2472], ["In", "1b", 0, 0, 0.5], ["In", "1c", 0.5, 0.5, 0], ["In", "1d", 0.5, 0.5, 0.5]], "relaxed_in": "r²SCAN", "starting_structure": "a calculated one from the Alexandria database"}, "values": {"unscreened_plasma_energy_of_free_electrons_eV": 4.81, "least_unscreened_plasma_energy_over_polarisations_eV": 4.48, "polarisation_of_plasmon_and_onset": "none, as they are those of the mean ε", "lowest_plasmon_eV": 12.18, "interband_onset_eV": null, "reflectance_percent": {"450 nm": 45, "550 nm": 49, "633 nm": 42, "650 nm": 40}, "permittivity_at_633_nm": {"ε1": 5.8, "ε2": 13}, "dip_in_reflectance": {"wavelength_nm": 670, "reflectance_percent": 39}, "interband_ε2": {"0.5 eV": 35, "0.75 eV": 30, "1 eV": 26, "1.25 eV": 21, "1.5 eV": 16, "2 eV": 14, "3 eV": 16, "5 eV": 7.7}, "colour_CIELAB": {"L*": 75, "a*": -6, "b*": 2, "C*": 6}, "sunlight_absorbed_by_an_opaque_piece_percent": 44, "daylight_through_a_10_nm_film_percent": 27, "width_of_hyperbolic_range_eV": 0.0, "absorption_of_a_small_sphere_in_water_um2_per_um3": {"400 to 700 nm": 14, "700 to 1350 nm": 8.1}, "mean_interband_ε2_from_800_to_2500_nm": 25}, "ground_state": {"method": "r²SCAN", "program": "dft", "energy_above_hull_meV_per_atom": 35, "magnetic_order": "none"}, "notes_on_the_results": {"notes": ["The free electrons' plasma energy is 4.81 eV (5.0 across c and 4.5 along c). The mean ε₁ first rises through zero at 1.76 eV, but with an ε₂ of 11 that is too damped to count as a plasmon. The lowest zero that is sharp, or has little loss, is the plasmon at 12.18 eV.", "Up to 8 eV, the mean ε₂ of the transitions between bands has a local peak of 18 at 2.2 eV. It is already over 1 at 0.3 eV, the lowest energy that is looked at, so no onset is given. A clear window, in which it stays under 1 just above the plasmon, is looked for only where the plasmon lies under 5 eV.", "At 633 nm, by axis, ε is 8.1 + 11i across c and 1.2 + 16i along c. Depending on the polarisation, it reflects 38% across c and 49% along c, a contrast of 11 points.", "Between 0.5 and 5 eV, a small sphere of it in water absorbs with its most prominent peak at 1.72 eV, where its cross-section for each volume is 16 μm² per μm³ and ε is 0.01 + 9.1i for the polarisation that absorbs most. By 5 eV that cross-section has risen further, to 59. The sphere's plasmon needs ε₁ near −3.5 and a small ε₂.", "From 4.32 eV to 5.17 eV, ε₁ is negative for one polarisation and positive for another, and that is the widest of several such stretches. But to count as hyperbolic it has to be larger in size than ε₂ in both, and no such range is 0.05 eV wide. Within that stretch it comes nearest at 4.51 eV, where ε is −1.7 + 7.5i across c and 1.5 + 6.9i along c."]}, "run_times": {"this_property": ["r²SCAN single point with independent-particle optics (8 atoms, 400 k-points, 100-point k-mesh for the optics, 131 bands, k·p interpolation between the k-points): 64 s on 4 vCPUs (AMD EPYC)."]}}